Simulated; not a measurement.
{"material": "amorphous Zr₅₃Ta₃₅Y₁₂ oxide", "nominal_atomic_percent": {"O": 67.9, "Ta": 11.24, "Y": 3.85, "Zr": 17.01}, "how_its_cells_were_made": "The learned potential PET-MAD-S 1.6 cooled 6 melts of about 100 atoms (starting temperature 3800 to 4500 K) at 83 to 99 K/ps, with its pressure corrected to DFT's, to 45% of their starting temperature, and then to 300 K in a few ps. VASP, in r²SCAN+rVV10 without spin, then relaxed each glass's atoms and volume at 0 K. Springs kept the hot anions from pairing. So fast a quench leaves more disorder than a real glass has, and the composition may really crystallise or unmix.", "cell": "Number 6 of 6. One cell's values scatter about the glass's.", "atoms_in_the_cell": {"O": 65, "Ta": 10, "Y": 4, "Zr": 17}, "structure": {"method": "A learned potential's quench, last relaxed in r²SCAN+rVV10 by our DFT code.", "cubic_cell_side_angstrom": 10.816, "positions_angstrom": {"O": [[3.41, 1.57, 5.41], [9.58, 9.13, 9.66], [6.29, 8.0, 3.87], [7.11, 1.65, 9.94], [1.67, 5.88, 7.87], [0.56, 7.05, 10.15], [5.37, 6.55, 0.18], [1.79, 1.82, 7.28], [0.97, 10.79, 8.98], [4.83, 3.28, 0.84], [9.97, 4.67, 9.25], [5.22, 2.82, 8.93], [5.35, 0.61, 7.53], [8.84, 6.6, 2.25], [3.97, 8.4, 0.96], [9.1, 8.91, 6.75], [3.07, 2.63, 2.84], [10.67, 0.76, 2.48], [8.46, 4.35, 5.17], [7.04, 4.75, 10.0], [7.98, 0.15, 8.03], [8.14, 10.14, 4.34], [0.41, 9.24, 4.58], [1.18, 9.28, 0.52], [0.2, 4.04, 6.51], [9.5, 9.3, 2.33], [4.52, 6.46, 8.38], [6.97, 8.04, 1.46], [8.7, 4.3, 1.09], [1.33, 7.57, 2.42], [1.68, 1.55, 0.77], [10.21, 1.99, 10.11], [2.59, 4.52, 4.62], [5.89, 3.09, 6.62], [5.53, 4.63, 4.6], [4.46, 0.58, 1.69], [5.51, 10.17, 10.17], [2.54, 5.55, 10.62], [0.47, 3.78, 2.26], [0.16, 6.05, 4.32], [1.69, 3.48, 9.38], [3.74, 8.02, 3.73], [7.6, 0.32, 1.31], [8.26, 3.11, 8.06], [3.42, 9.34, 6.37], [0.87, 8.49, 7.59], [3.42, 3.93, 7.02], [1.83, 7.27, 5.67], [7.04, 5.68, 7.11], [7.53, 1.45, 5.96], [0.97, 2.2, 4.55], [3.32, 1.27, 9.51], [9.55, 6.54, 7.28], [10.29, 0.56, 6.11], [6.21, 5.4, 2.23], [2.9, 8.32, 9.38], [8.36, 2.52, 3.35], [3.54, 5.83, 2.34], [5.08, 10.41, 4.38], [4.31, 6.86, 5.89], [8.77, 7.42, 4.72], [2.25, 0.09, 3.39], [5.52, 2.28, 3.5], [6.31, 8.66, 6.48], [6.99, 8.05, 9.29]], "Ta": [[1.78, 3.32, 5.89], [4.87, 8.71, 5.22], [6.79, 1.77, 7.91], [1.24, 1.68, 9.78], [8.66, 10.65, 6.19], [0.99, 5.27, 9.41], [1.22, 2.18, 2.57], [8.16, 8.16, 3.15], [0.54, 9.01, 9.43], [4.09, 0.92, 3.48]], "Y": [[7.73, 10.16, 10.19], [1.6, 0.03, 5.72], [4.69, 4.74, 9.95], [9.52, 4.72, 3.2]], "Zr": [[7.67, 7.57, 7.49], [5.1, 7.32, 2.29], [10.61, 7.59, 5.77], [4.95, 8.24, 9.9], [2.87, 7.52, 7.41], [5.14, 5.12, 6.53], [3.87, 1.94, 7.54], [0.71, 9.57, 2.58], [7.43, 5.98, 0.75], [9.12, 4.62, 7.04], [2.23, 7.4, 0.63], [2.16, 6.4, 3.96], [8.67, 0.62, 2.81], [8.59, 3.31, 10.18], [6.95, 3.02, 4.78], [4.6, 4.08, 2.72], [4.97, 1.33, 10.69]]}}, "density": {"method": "The volume that VASP's r²SCAN+rVV10 gave after the learned potential's quench.", "known_error": "It was 4% from the measured density (root mean square) in 45 oxide glasses and dense films.", "g_per_cm3": 6.24}, "thermal_conductivity": {"method": "Calculated by the harmonic theory of Allen and Feldman, in r²SCAN+rVV10 without spin, by our plane-wave PAW DFT code. That relaxed the cell's atoms again at its volume, to 0.003 eV/Å, and found its force constants by perturbation theory, at 500 eV and Γ. They were interpolated to 4×4×4 wavevectors, with the long-ranged forces of the Born charges. A mode's diffusivity sums its couplings to the others by the heat flux, and we gave that sum's delta function a Gaussian's standard deviation of 1.2 meV, which is four spacings of the lower half of the modes. The modes have Bose–Einstein statistics, and the structure is frozen at every temperature. Anharmonicity, the long free paths of sound waves, any electrons' heat and a film's interfaces are left out.", "known_error": "It usually reads low, and it failed its check on films. For about 55 bulk oxide glasses at room temperature, it gave a median 0.8 of the measured value, and 0.65 to 1.1 for eight in ten. About a quarter of those were measured as diffusivities, which we multiplied by our own heat capacities. For 19 oxide and nitride films the median was 0.8 too, but that range was 0.5 to 1.6, and it predicted the changes between one laboratory's films no better than assuming none. In–Zn and In–Ga–Zn oxides read 0.45 to 0.75, and no oxide of Hf or Zr could be checked. Other temperatures are nearly unchecked, and the cold values can be much lower still, as Si₃N₄'s was at 100 K.", "cautions": ["Some of these results are doubtful; see the notes after them."], "at_300_k_w_per_m_k": 0.883, "along_x_y_and_z_at_300_k_w_per_m_k": [0.891, 0.831, 0.928], "by_temperature_w_per_m_k": {"100 K": 0.447, "150 K": 0.614, "200 K": 0.735, "250 K": 0.821, "300 K": 0.883, "400 K": 0.961, "500 K": 1.0, "600 K": 1.03}, "notes_on_the_results": {"cautions": ["In this cell, some interpolated modes away from Γ are imaginary, and are left out."]}}, "dielectric_response": {"method": "Perturbation theory in r²SCAN+rVV10 by our DFT code, on a shifted 2×2×2 mesh, with the ions' part from the harmonic modes at Γ. One soft mode can dominate that part in a cell.", "known_error": "These weren't themselves checked against measurements. In 356 oxide cells both constants were a median 2% above those of a method in VASP, whose static constant erred by about 25% against measured oxides. That one was 1.6 to 1.8 times too high for five of nine films with much La or Zr, and only 0.4 to 0.6 of the four highest measured constants, those of Nb₂O₅, SrTa₂O₆, LaLuO₃ and a bismuth borate.", "electronic_dielectric_constant": 4.41, "static_dielectric_constant": 25.9, "mean_born_charges_e": {"O": -2.53, "Ta": 6.08, "Y": 4.1, "Zr": 5.13}}, "run_times": ["r²SCAN+rVV10 relaxation, perturbation theory with a field and Allen–Feldman sums in our DFT code (96 atoms): 521 s on 16 vCPUs (AMD EPYC)."]}